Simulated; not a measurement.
{"formula": "YbCrO3", "space_group": "Pnma", "property": "surface energy and band edges", "of": {"face": "(1 0 0)", "termination": "2 O, with Yb at 0.70 Å beneath it as cut"}, "method": {"name": "r²SCAN on a slab", "program": "dft", "known_error": "Magnets with a gap are untested, and on ten faces of other crystals ionisation energies were on average 0.8 eV too low in r²SCAN and 0.4 eV off in HSE06, and up to 1.7 and 1.1 too low."}, "notes": ["The slab was started in the crystal's magnetic order, and no other was tried at the face.", "Its f electrons can settle in other orbitals than the crystal's, which isn't checked directly. In our tests that moved a metal's surface energy by about 0.1 J/m², and made an oxide's far too high.", "The band edges are the crystal's own, and leave out the face's states in the gap.", "The moments are sizes, for each element's outermost atoms, however deep those lie. Each is within a sphere whose radius is about 0.4 of its atom's shortest bond, so a change in that bond at the face changes the value by that alone.", "The cut breaks 15.4 Yb–O (2.26 to 2.42 Å) and 10.3 Cr–O (1.97 to 1.99 Å) bonds per nm², for the two new faces together.", "The slab's atoms weren't shaken in DFT, so any distortion that orders the orbitals at the face may have been missed. In our tests with a U on six faces whose ions have a choice of orbitals, shaking lowered two surface energies, by 12 and 23%.", "The slab is bare and stoichiometric. A learned potential (PET-OMat) chose its cut and starting positions, from which r²SCAN relaxed it, with its middle held. A reconstruction may have been missed.", "The values leave out spin–orbit coupling.", "The remaining notes are on the crystal's structure and ground state.", "r²SCAN binds trivalent Yb too weakly, by about 0.6 eV for each Yb atom beyond its usual error, and divalent YbCl₂ by 0.4, in our tests against measurement. It also puts Yb's filled 4f levels too high, which narrows the gap of a compound of divalent Yb or closes it.", "Beside the open 4f shell of trivalent Ce, Eu or Yb, the gap in r²SCAN usually opens at the 4f levels, and was 4 to 8 times too narrow in our tests on five oxides.", "r²SCAN can choose the wrong magnetic order, or give one to a crystal that really has none."], "caution": "Some of these results are doubtful; see the notes after them.", "structure": {"cell": {"a": 5.481, "b": 7.475, "c": 5.198}, "sites": [["Yb", "4c", 0.0708, 0.25, 0.4785], ["Cr", "4a", 0, 0, 0], ["O", "4c", 0.4643, 0.25, 0.6104], ["O", "8d", 0.199, 0.5568, 0.6945]], "relaxed_in": "r²SCAN", "starting_structure": "a calculated one from the Materials Project", "slab": {"atoms": 60, "thickness_A": 16.4, "surface_cell": {"a": 5.2, "b": 7.47, "gamma": 90.0}}}, "values": {"surface_energy_J_per_m2": 1.71, "ionisation_energy_eV": 5.07, "electron_affinity_eV": 4.82, "gap_at_face_eV": 0.1, "filled_surface_states_above_valence_top_eV": 0.14, "tensile_surface_stress_averaged_over_directions_N_per_m": 0.3, "outer_atoms_move_out_from_slab_middle_A": {"O": -0.22}, "moment_within_spheres_of_topmost_atoms_μB": {"Yb": 0.73, "Cr": 2.02}, "their_moment_within_spheres_in_the_crystal_μB": {"Yb": 0.83, "Cr": 2.24}}, "ground_state": {"method": "r²SCAN", "program": "dft", "energy_above_hull_meV_per_atom": 0, "magnetic_order": "antiferromagnetic"}, "notes_on_the_results": {"notes": ["A calculation of the band edges in HSE06 failed.", "In r²SCAN+U (U = 1 eV on Cr) the crystal has a gap of 0.34 eV. Here it's relaxed and cut without the U, which our slabs keep only for closed shells, or for magnets with a clear gap. The slab's d or f electrons may still have settled in other orbitals than the crystal's, which isn't checked directly.", "The remaining notes are on the crystal's structure and ground state.", "Learned potentials relaxed some other structures of this formula and put them higher, and DFT didn't calculate them, so one may still be lower.", "In its magnetic order, a distortion shifts atoms by up to 0.06 Å, which is averaged out in the structure that is given."]}, "run_times": {"this_property": ["The learned potential PET-OMat, first guess at the structure, which DFT may not use (20 atoms): 9 s on 4 vCPUs (AMD EPYC).", "The learned potential PET-OMat, screening and relaxations of candidate slabs, 5 runs: from 93 s (at most 96 atoms, 1 face) to 5.1 min (at most 178 atoms, 3 faces) on 16 vCPUs (AMD EPYC), summing to 15 min.", "r²SCAN relaxation in a fixed cell, 9 runs (spin-polarised, cell with vacuum): from 55 s (40 atoms, 15 k-points, 6 steps) to 15 min (60 atoms, 49 k-points, 6 steps) on 16 vCPUs, summing to 47 min.", "r²SCAN single point, 15 runs (spin-polarised): from 30 s (40 atoms, 12 k-points, cell with vacuum) to 25 min (60 atoms, 110 k-points, cell with vacuum) on 16 vCPUs, summing to 2.1 h.", "r²SCAN single point with band energies, 3 runs (spin-polarised): from 63 s (20 atoms, 96 k-points, bands at 1 k-point) to 14 min (60 atoms, 88 k-points, bands at 29 k-points, cell with vacuum) on 16 vCPUs (Intel Xeon), summing to 26 min.", "r²SCAN single point with band energies (20 atoms, 32 k-points, bands at 1 k-point, spin-polarised): 43 s on 4 vCPUs (Intel Xeon).", "HSE06 single point with band energies (20 atoms, 32 k-points, bands at 4 k-points, spin-polarised): 24 min on 16 vCPUs (AMD EPYC).", "HSE06 single point, with its SCF unconverged, 6 runs (40 atoms, spin-polarised, cell with vacuum): from 11 min (12 k-points) to 38 min (16 k-points) on 16 vCPUs, summing to 2.4 h.", "Together these used 103 vCPU-hours.", "These runs were for 3 cuts of its faces together."]}}